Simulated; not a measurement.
{"material": "amorphous SiO₂/largely crystalline HfO₂ with an oxide layer of 75% Zr and 25% Hg", "family": "dipole layers between amorphous silica and largely crystalline hafnia", "design": {"dopant": "Zr", "codopant": "Hg", "share": 25}, "added_cations_1e14_per_cm2": {"Hg": 1.81, "Zr": 5.44}, "method": "Learned potentials made this structure. NEP89 quenched the two films, and PET-MAD relaxed them, and then, with every mass set to 25 u, melted the middle of the stack at 5000 K, held it at 3200 K for 4.5 ps, cooled it to 1400 K in 9 ps and then to 100 K, and relaxed it. r²SCAN at 500 eV (PAW, Γ point, dipole correction) then relaxed it for up to 12 steps, towards 0.12 eV/Å. Atoms tagged 0 stayed where the potentials put them, and those tagged 2 moved as one body. The undoped stacks' and crystalline oxides' values were calculated beforehand in the DFT code, with the same PAW files. A threshold shift is the vacuum step of a blank, which is the same stack with a layer of HfO₂, less this stack's.", "check_against_measurements": "This method missed its check: for six elements, differences between mean shifts were 0.32 V off, where 0.25 was allowed and predicting no change gives 0.44. That supports a large change's direction, and not its size. The other quantities are unchecked. No measured shift was compared for Hg. No measured shift was compared for Zr.", "limits": "There is no silicon channel, gate metal or fixed charge, and the layer was put at the interface by hand. The potentials have no explicit long-range electrostatics. PET-MAD's energies favour large dipoles more than r²SCAN's do, so it probably exaggerates differences between layers. The slab's free faces can set its gap. The melt's height is fixed by an assumed volume for each oxide, which the added thickness mostly repeats.", "note": "This is one small glass. Its step scatters from glass to glass by 0.6 to 1.2 V, depending on the layer, so only the mean of many is a prediction. A state's shares are as the DFT code divides it among the atoms, and another division would give other shares.", "zero_of_the_shifts": "The blank only adds HfO₂ to HfO₂, which should shift nothing, yet its vacuum step lies 0.26 ± 0.05 V from that of the stack with no layer, for an unknown cause. So the zero of these shifts is unsure by about that much, and those from the blank were mostly more negative than the measured ones.", "threshold_shift_of_all_cells_V": {"mean": -0.465, "standard_error": 0.078, "cells": 104, "mean_from_the_stack_with_no_layer": -0.166}, "r2SCAN": {"vacuum_step_hafnia_less_silica_eV": -0.381, "slab_gap_eV": 2.032, "highest_filled_state_shares": {"Si": 0.0, "O": 0.95, "Hf": 0.05, "Zr": 0.0, "Hg": 0.0}, "lowest_empty_state_shares": {"Si": 0.04, "O": 0.48, "Hf": 0.0, "Zr": 0.01, "Hg": 0.46}, "threshold_shift_V": -1.145, "largest_force_left_eV_per_angstrom": 0.507, "dopants": {"Hg": {"effective_coordination_number": 1.99, "oxygen_bond_angstrom": 2.045, "share_of_its_oxygens_on_Si": 0.5, "share_of_its_oxygens_on_Hf": 0.5}, "Zr": {"effective_coordination_number": 5.22, "oxygen_bond_angstrom": 2.076, "share_of_its_oxygens_on_Si": 0.27, "share_of_its_oxygens_on_Hf": 0.65}}, "Si_O_Si_bridges": 44, "oxygens_on_one_Si": 8, "O_O_bonds": 0}, "structure_from_the_learned_potentials": {"cell_angstrom": [10.5, 10.5, 29.0], "elements": "Si Si O O Si O Si O Si Si O O O O O O Si O O Si O O Si O O O O O Si O O O O Si O O Si Si O O Si O Si Si O O Si Si O O O O O O Si O O O O O O O Si O O Si O Si Si O O Si O O O Hf Hf O Hf Hf O Hf Hf O O O O O O Hf O O O O O O O O O Hf Hf O O O Hf Hf O O O Hf O O O O Hf O Hf O O Hf Hf O Hf Hf Hf Hf O O O O O Hf O Hf O O O O O Hf O O O Hf O O Zr O Zr O O O O Zr Zr O O O O Zr O O O Hg Hg Zr", "tags": "1010111100011110001000011011000000011001111000111010100111000110000100011122122211121221221112212221211211121222212111221211212111222211212111221111111111111111111111", "positions_angstrom": [[10.225, 5.079, 11.083], [3.743, 7.962, 6.122], [10.326, 8.601, 13.313], [6.683, 7.696, 8.017], [8.379, 4.88, 13.44], [1.221, 7.842, 9.427], [8.026, 9.477, 11.09], [2.724, 5.644, 9.157], [7.82, 4.75, 7.175], [2.595, 2.684, 7.451], [5.491, 1.182, 6.288], [0.458, 4.791, 17.85], [3.589, 4.609, 12.94], [4.15, 10.364, 13.448], [7.121, 9.947, 9.787], [7.615, 5.301, 8.693], [2.109, 6.927, 8.431], [10.08, 1.79, 8.287], [6.305, 6.598, 10.476], [6.416, 6.373, 8.901], [4.412, 10.348, 8.25], [3.906, 3.559, 7.77], [4.159, 0.345, 6.714], [8.666, 10.492, 12.224], [7.063, 8.55, 11.975], [9.396, 4.462, 7.011], [4.445, 2.175, 12.194], [4.966, 0.074, 10.817], [6.806, 7.455, 6.405], [1.114, 6.364, 7.299], [6.284, 1.548, 8.784], [2.072, 2.208, 8.887], [2.573, 7.153, 5.27], [4.028, 4.717, 8.891], [5.128, 5.672, 8.238], [0.22, 3.92, 9.994], [10.082, 7.763, 9.504], [6.64, 1.864, 7.219], [7.368, 5.939, 6.149], [0.627, 5.794, 12.233], [1.319, 1.364, 11.876], [7.683, 6.252, 12.882], [9.827, 10.146, 13.361], [9.496, 8.738, 6.477], [3.752, 9.564, 5.822], [1.523, 3.654, 6.778], [4.054, 0.596, 12.038], [0.526, 2.409, 9.451], [4.137, 3.999, 10.368], [0.493, 5.216, 5.082], [5.136, 6.904, 12.794], [6.892, 3.44, 6.942], [9.362, 10.401, 14.906], [9.544, 8.254, 8.038], [1.056, 6.641, 5.707], [9.735, 6.275, 10.059], [9.369, 8.792, 10.501], [0.253, 1.394, 10.668], [3.296, 7.754, 7.686], [2.926, 1.389, 6.56], [8.011, 1.134, 6.822], [9.062, 4.323, 12.002], [3.529, 3.474, 11.828], [10.473, 7.84, 5.524], [5.292, 7.533, 5.789], [9.605, 1.288, 6.793], [10.063, 10.273, 6.412], [5.667, 0.154, 9.388], [0.107, 3.94, 6.074], [7.954, 8.522, 5.935], [10.096, 2.412, 5.685], [6.524, 7.036, 12.053], [2.976, 1.082, 18.762], [6.258, 7.676, 18.496], [1.93, 4.044, 22.101], [8.65, 0.543, 23.483], [7.326, 2.403, 18.572], [4.648, 7.549, 21.908], [3.403, 0.546, 23.493], [6.064, 2.295, 22.382], [2.094, 5.912, 15.578], [2.117, 9.562, 17.939], [3.116, 2.097, 16.939], [9.901, 4.048, 21.897], [1.454, 7.584, 18.383], [9.9, 0.546, 21.901], [4.699, 2.299, 23.859], [5.895, 9.344, 20.315], [4.649, 0.549, 21.905], [0.817, 5.796, 22.383], [0.648, 2.251, 20.158], [1.356, 2.184, 16.151], [9.225, 7.186, 18.19], [9.898, 7.547, 21.898], [1.929, 7.548, 22.103], [3.216, 3.861, 18.06], [9.947, 2.298, 23.857], [7.507, 9.296, 23.907], [7.506, 5.791, 23.912], [7.23, 9.478, 18.616], [6.064, 9.296, 22.385], [2.446, 7.702, 13.724], [4.128, 6.901, 17.638], [2.256, 2.296, 23.918], [10.35, 7.689, 19.731], [9.871, 0.54, 19.746], [5.828, 5.727, 20.274], [2.258, 9.296, 23.917], [0.799, 9.438, 20.295], [3.402, 7.546, 23.495], [7.179, 0.545, 22.091], [4.649, 4.053, 21.907], [1.929, 0.546, 22.105], [3.563, 9.136, 19.371], [0.816, 2.295, 22.386], [5.595, 2.354, 20.229], [5.915, 7.151, 16.584], [9.943, 7.275, 15.741], [9.948, 9.292, 23.857], [8.653, 7.542, 23.484], [10.095, 3.943, 19.723], [7.506, 2.293, 23.906], [4.571, 0.427, 19.787], [4.612, 7.381, 19.666], [0.815, 9.295, 22.386], [9.265, 5.665, 16.918], [7.179, 4.046, 22.092], [8.577, 4.231, 18.48], [8.783, 9.216, 19.876], [5.969, 0.612, 18.374], [7.176, 7.544, 22.099], [3.402, 4.045, 23.494], [9.948, 5.793, 23.854], [8.652, 4.043, 23.482], [0.335, 5.783, 20.324], [0.228, 10.244, 17.948], [4.699, 5.796, 23.869], [7.607, 8.806, 16.697], [2.256, 5.796, 23.914], [4.662, 4.216, 19.63], [8.475, 0.647, 18.206], [7.243, 3.888, 14.016], [4.701, 9.298, 23.863], [6.062, 5.793, 22.39], [4.638, 2.601, 15.768], [9.548, 5.155, 14.56], [3.209, 9.314, 14.86], [4.68, 8.082, 15.267], [6.205, 3.795, 15.819], [8.641, 2.29, 20.092], [7.834, 2.642, 16.521], [0.528, 0.768, 13.156], [3.31, 5.787, 19.735], [3.822, 6.186, 14.118], [2.34, 5.749, 17.631], [3.389, 10.483, 16.546], [2.533, 0.373, 11.522], [7.333, 5.691, 16.434], [1.988, 2.862, 11.912], [0.589, 6.849, 14.026], [5.884, 3.782, 18.033], [5.036, 5.487, 15.551], [1.426, 9.027, 16.003], [9.859, 2.323, 16.203], [7.284, 2.524, 11.347], [9.695, 9.139, 16.408]]}, "structure_after_r2SCAN": {"cell_angstrom": [10.5, 10.5, 29.0], "elements": "Si Si O O Si O Si O Si Si O O O O O O Si O O Si O O Si O O O O O Si O O O O Si O O Si Si O O Si O Si Si O O Si Si O O O O O O Si O O O O O O O Si O O Si O Si Si O O Si O O O Hf Hf O Hf Hf O Hf Hf O O O O O O Hf O O O O O O O O O Hf Hf O O O Hf Hf O O O Hf O O O O Hf O Hf O O Hf Hf O Hf Hf Hf Hf O O O O O Hf O Hf O O O O O Hf O O O Hf O O Zr O Zr O O O O Zr Zr O O O O Zr O O O Hg Hg Zr", "tags": "1010111100011110001000011011000000011001111000111010100111000110000100011122122211121221221112212221211211121222212111221211212111222211212111221111111111111111111111", "positions_angstrom": [[10.174, 5.095, 10.968], [3.743, 7.962, 6.122], [10.222, 8.676, 12.985], [6.683, 7.696, 8.017], [8.259, 4.79, 13.179], [1.244, 7.864, 9.429], [8.026, 9.492, 10.924], [2.725, 5.645, 9.172], [7.82, 4.75, 7.175], [2.595, 2.684, 7.451], [5.491, 1.182, 6.288], [0.219, 4.827, 17.431], [3.686, 4.653, 12.774], [4.295, 10.373, 13.361], [7.11, 9.886, 9.646], [7.615, 5.301, 8.693], [2.109, 6.927, 8.431], [10.08, 1.79, 8.287], [6.289, 6.639, 10.457], [6.416, 6.373, 8.901], [4.412, 10.348, 8.25], [3.906, 3.559, 7.77], [4.159, 0.345, 6.714], [8.59, 10.666, 12.05], [7.21, 8.557, 11.921], [9.396, 4.462, 7.011], [4.56, 2.18, 12.121], [5.056, 0.058, 10.79], [6.806, 7.455, 6.405], [1.114, 6.364, 7.299], [6.284, 1.548, 8.784], [2.072, 2.208, 8.887], [2.573, 7.153, 5.27], [4.028, 4.717, 8.891], [5.128, 5.672, 8.238], [0.236, 3.973, 9.89], [10.114, 7.819, 9.488], [6.64, 1.864, 7.219], [7.368, 5.939, 6.149], [0.555, 5.746, 12.156], [1.395, 1.398, 11.816], [7.508, 6.175, 12.839], [9.846, 10.186, 13.215], [9.496, 8.738, 6.477], [3.752, 9.564, 5.822], [1.523, 3.654, 6.778], [4.135, 0.619, 11.977], [0.528, 2.444, 9.415], [4.215, 3.961, 10.308], [0.493, 5.216, 5.082], [5.06, 7.181, 12.677], [6.892, 3.44, 6.942], [9.137, 10.474, 14.625], [9.544, 8.254, 8.038], [1.056, 6.641, 5.707], [9.684, 6.357, 10.031], [9.445, 8.951, 10.426], [0.277, 1.462, 10.669], [3.296, 7.754, 7.686], [2.926, 1.389, 6.56], [8.011, 1.134, 6.822], [8.949, 4.308, 11.758], [3.626, 3.457, 11.754], [10.473, 7.84, 5.524], [5.292, 7.533, 5.789], [9.605, 1.288, 6.793], [10.063, 10.273, 6.412], [5.668, 0.149, 9.326], [0.107, 3.94, 6.074], [7.954, 8.522, 5.935], [10.096, 2.412, 5.685], [6.477, 7.111, 11.999], [2.658, 1.082, 18.383], [6.082, 7.653, 18.12], [1.686, 4.058, 21.64], [8.405, 0.557, 23.021], [7.022, 2.366, 18.194], [4.404, 7.563, 21.446], [3.158, 0.559, 23.031], [5.819, 2.308, 21.921], [1.904, 6.006, 15.185], [1.807, 9.548, 17.568], [2.673, 2.14, 16.583], [9.656, 4.061, 21.435], [1.221, 7.58, 17.986], [9.655, 0.56, 21.439], [4.454, 2.312, 23.397], [5.621, 9.357, 19.853], [4.404, 0.563, 21.443], [0.572, 5.809, 21.921], [0.382, 2.267, 19.665], [0.944, 2.298, 15.776], [9.055, 7.314, 17.631], [9.653, 7.56, 21.436], [1.685, 7.561, 21.641], [2.906, 3.854, 17.745], [9.703, 2.312, 23.395], [7.263, 9.31, 23.445], [7.262, 5.805, 23.45], [6.946, 9.496, 18.216], [5.819, 9.309, 21.923], [2.307, 7.827, 13.294], [3.972, 6.762, 17.297], [2.012, 2.309, 23.456], [10.071, 7.714, 19.3], [9.604, 0.559, 19.308], [5.571, 5.718, 19.812], [2.013, 9.31, 23.456], [0.564, 9.454, 19.799], [3.157, 7.559, 23.033], [6.934, 0.559, 21.63], [4.404, 4.066, 21.446], [1.684, 0.559, 21.643], [3.334, 9.136, 18.87], [0.572, 2.309, 21.925], [5.369, 2.361, 19.755], [5.731, 7.158, 16.226], [9.559, 7.213, 15.202], [9.704, 9.305, 23.396], [8.408, 7.556, 23.022], [9.819, 3.938, 19.284], [7.261, 2.307, 23.444], [4.286, 0.439, 19.348], [4.4, 7.402, 19.262], [0.571, 9.308, 21.924], [9.02, 5.61, 16.5], [6.935, 4.059, 21.631], [8.323, 4.18, 17.969], [8.51, 9.231, 19.452], [5.668, 0.607, 17.918], [6.931, 7.557, 21.637], [3.157, 4.059, 23.032], [9.703, 5.806, 23.392], [8.407, 4.056, 23.02], [0.041, 5.802, 19.846], [-0.09, 10.19, 17.491], [4.454, 5.81, 23.407], [7.287, 8.816, 16.256], [2.011, 5.81, 23.452], [4.372, 4.238, 19.259], [8.18, 0.659, 17.8], [7.053, 3.686, 13.525], [4.456, 9.312, 23.402], [5.817, 5.807, 21.928], [4.197, 2.671, 15.413], [9.292, 4.862, 14.406], [2.969, 9.383, 14.506], [4.325, 8.117, 15.08], [5.791, 3.785, 15.591], [8.368, 2.305, 19.666], [7.392, 2.51, 16.052], [0.565, 0.774, 13.074], [3.013, 5.823, 19.374], [3.646, 6.318, 13.811], [2.104, 5.771, 17.377], [2.927, 10.583, 16.133], [2.598, 0.39, 11.487], [7.087, 5.659, 16.021], [2.081, 2.87, 11.87], [0.545, 6.949, 13.841], [5.584, 3.797, 17.616], [4.821, 5.524, 15.187], [1.119, 8.879, 15.55], [9.457, 2.368, 15.861], [7.649, 1.911, 12.771], [9.367, 9.003, 16.075]]}, "run_times": ["melt and quench of 2 cells with the learned potential PET-MAD, 64 runs (166 atoms): 2,075 to 6,027 s each on 4 vCPUs (AMD EPYC, Intel Xeon).", "r²SCAN relaxation, 120 runs (166 atoms): 161 to 1,134 s each on 16 vCPUs (AMD EPYC, Intel Xeon).", "HSE06 single point, 3 runs (166 atoms): 475 to 554 s each on 16 vCPUs (AMD EPYC)."]}